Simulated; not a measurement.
{"formula": "La6Ge2SbTe3", "space_group": "C2/m", "property": "Bader charges", "method": {"name": "r²SCAN+rVV10, with Bader's analysis of the density", "program": "our DFT code", "known_error": "In our tests on over 100 crystals, our DFT code's and VASP's mean charges of an element differed by 0.01 e in the median, and by about 0.3 e at most, in perchlorates, where our DFT code's match a calculation with all the electrons."}, "notes": ["A Bader charge is not an oxidation state: in a salt it's usually smaller, and in an alloy it also counts how the atoms share the space.", "Our own script averages the atoms' charges, and gives any maximum of the density on a bond between two like atoms of a non-metal or metalloid to those atoms.", "Electrons between the atoms, as in an electride, count as an atom's unless the density has a maximum there.", "The values leave out spin–orbit coupling."], "structure": {"cell": {"a": 19.842, "b": 4.516, "c": 9.146, "beta": 103.83}, "sites": [["La", "4i", 0.1669, 0, 0.1038], ["La", "4i", 0.1727, 0, 0.5693], ["La", "4i", 0.4914, 0, 0.75], ["Ge", "4i", 0.3329, 0, 0.6665], ["Sb", "2a", 0, 0, 0], ["Te", "2c", 0, 0, 0.5], ["Te", "4i", 0.3361, 0, 0.1667]], "relaxed_in": "r²SCAN+rVV10", "starting_structure": "a calculated one from the Alexandria database"}, "values": {"mean_charges_e": {"La": 1.57, "Ge": -1.9, "Sb": -1.64, "Te": -1.33}, "mean_basin_volumes_Å3": {"La": 24.4, "Ge": 38.4, "Sb": 43.0, "Te": 43.8}}, "ground_state": {"method": "r²SCAN+rVV10", "program": "our DFT code", "energy_above_hull_meV_per_atom": 0, "magnetic_order": "none"}, "run_times": {"this_property": ["Our DFT code, r²SCAN+rVV10 single point with Bader charges (12 atoms, 240 k-points): 30 s on 16 vCPUs (AMD EPYC)."]}}